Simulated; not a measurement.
{"conductor": "Cu (fcc)", "boundary": "Σ53 (6-41)[11-2] symmetric tilt boundary", "disorientation_deg": 27.5, "series": ["The resistance of grain boundaries in Cu (fcc): symmetric tilt about [11-2]", "The resistance of the Σ53 (6-41)[11-2] symmetric tilt boundary in cubic conductors"], "method": "Landauer transmission at zero bias between two semi-infinite perfect crystals, from plane-wave PAW DFT in our DFT code, in r²SCAN, PBEsol and LAK (the meta-GGA of Lebeda, Aschebrock and Kümmel), all on one structure. The junction's potential comes from a slab of 219 atoms, with about 15 Å or more of each crystal, k-points that span 38 Å or more, a Gaussian smearing of 0.1 eV and no search for lower electronic states. The program then solved that slab again with Fermi–Dirac occupations at 300 K, on k-points that it chose for an error of 1% in the resistance (400 inequivalent ones in r²SCAN, where the table of runs counts the first run's). Each crystal's potential comes from a bulk run of its own. The plane waves fade out smoothly around 450 eV in r²SCAN, 360 eV in PBEsol and 570 eV in LAK. The conductance per area, G, is averaged over the electrons' energies at 300 K, with the atoms at rest, and is summed over 1,462 inequivalent k-points in r²SCAN, which the program refined. With G₁ and G₂ the perfect crystals' ballistic conductances, the specific resistance is 1/G − (1/G₁ + 1/G₂)/2, a formula that takes the arriving electrons' directions to be randomised. 1 fΩ m² is 10⁻¹⁵ Ω m².", "structure_found_by": "The clean boundary is flat, ordered and at 0 K. 950 trials on interatomic potentials, ranked by the learned potential PET-MAD, proposed its forms. r²SCAN relaxed the best in a periodic bicrystal, whose boundaries are about 12 Å apart, and this is the lowest that ended soundly, or the simplest that ties with it. It was then set between two perfect crystals at r²SCAN's lattice, which were held at the offset of that bicrystal's grains, and r²SCAN relaxed the 24 Å between them again, in a slab with about 7 Å or more of each.", "tests": "On 15 ordered grain boundaries in 11 conductors, 25 Å of each crystal in the slab changed the resistance by at most 0.5%. Relaxing a region about 10 Å thicker around each of those boundaries changed its resistance by at most 2%. As a second code, SIESTA with TBtrans repeated 200 of our smaller ordered boundaries in PBEsol, on the same structures and by the same formula. Of those, 95 had a guest, and 183 were drawn at random. It gave no result on 2 more. Our DFT code's whole resistance differed from SIESTA's by a median 1.3%, and by at most 20%.", "lab_check": "This method missed its lab check. As a share of what measured polycrystals show for each boundary crossed, which is itself uncertain by up to twofold, the median resistance of clean coincidence boundaries was about 90% in Al, 20% in Cu and 20% in Ni. Against less certain measurements it was about 50% in Au and 80% in Mo. Aluminium's coherent twin resisted 9 times as much as in its one measurement, in each of two programs. Earlier studies by this method missed too, as real boundaries in bulk metals resisted more than the calculated ones.", "doubts": ["Some of these results are doubtful; see the notes after them."], "results": {"r²SCAN": {"specific_resistance_fOhm_m2": 0.0961, "conductance_per_fOhm_m2": 1.043, "perfect_crystal's_ballistic_conductance_per_fOhm_m2": 1.16, "percent_of_channels_reflected": 10.0, "program's_estimate_of_the_k_sum's_error_in_the_conductance_percent": 0.4}, "PBEsol": {"specific_resistance_fOhm_m2": 0.0959, "conductance_per_fOhm_m2": 1.045, "perfect_crystal's_ballistic_conductance_per_fOhm_m2": 1.16, "percent_of_channels_reflected": 10.0, "program's_estimate_of_the_k_sum's_error_in_the_conductance_percent": 0.4}, "LAK": {"specific_resistance_fOhm_m2": 0.0994, "conductance_per_fOhm_m2": 1.038, "perfect_crystal's_ballistic_conductance_per_fOhm_m2": 1.16, "percent_of_channels_reflected": 10.3, "program's_estimate_of_the_k_sum's_error_in_the_conductance_percent": 0.3}}, "range_across_methods_as_percent_of_their_mean": 3.5, "resistivity_that_one_such_boundary_across_a_line_every_10_nm_would_add_uOhm_cm": {"r²SCAN": 0.961, "PBEsol": 0.959, "LAK": 0.994}, "the_boundary": {"about": "In r²SCAN, for the clean boundary in the periodic bicrystal. A bond joins atoms within 3.05 Å. An atom is disturbed if its neighbours lie, as a root mean square, over a tenth of the shortest bond from their places in either grain. The grains are distorted even in their middles, so the bicrystal's two boundaries interact. ", "lattice_constants_A": [3.576, 3.576, 3.576], "energy_J_m2": 0.781, "excess_volume_A3_per_A2": 0.27, "repeat's_area_A2": 46.5, "the_boundary's_plane_is": "a mirror", "disturbed_atoms_per_nm2": 58.0, "net_bonds_missing_per_nm2": 0.0, "shortest_distances_A": {"bicrystal": {"Cu–Cu": 2.36}, "bulk": {"Cu–Cu": 2.53}}}, "its_electrons": {"method": "r²SCAN", "percent_reflected_at_0.15_eV_below_the_Fermi_level_at_it_and_0.15_eV_above": [8.7, 10, 11], "least_and_most_Bader_charge_e": {"between_the_crystals": {"Cu": [-0.04, 0.04]}, "in_the_lower_crystal": {"Cu": 0.0}}}, "structure": {"repeat_in_the_plane_A": [[4.3793, 0.0, 0.0], [-1.4598, 10.6272, 0.0]], "lower_crystal": {"fills_the_heights_below_A": 0.256, "vectors_A": [[4.3793, 0.0, 0.0], [-1.4598, 10.6272, 0.0], [-0.7299, -4.311, 0.2456]], "atoms_A": [["Cu", 2.555, 2.156, 6.027]]}, "atoms_between_A": [["Cu", 1.824, 5.667, 0.373], ["Cu", 1.096, 1.351, 0.625], ["Cu", 3.279, 7.672, 0.871], ["Cu", 2.559, 3.358, 1.109], ["Cu", 0.362, 9.675, 1.368], ["Cu", -0.365, 5.37, 1.598], ["Cu", 3.289, 1.051, 1.858], ["Cu", 1.086, 7.374, 2.102], ["Cu", 0.376, 3.057, 2.339], ["Cu", 2.548, 9.377, 2.596], ["Cu", 1.826, 5.072, 2.816], ["Cu", 1.1, 0.749, 3.092], ["Cu", 3.272, 7.076, 3.333], ["Cu", 2.573, 2.757, 3.563], ["Cu", 0.356, 9.078, 3.831], ["Cu", -0.36, 4.777, 4.033], ["Cu", 3.289, 0.447, 4.331], ["Cu", 1.08, 6.779, 4.566], ["Cu", 0.392, 2.455, 4.791], ["Cu", 2.541, 8.781, 5.059], ["Cu", 1.834, 4.482, 5.242], ["Cu", 1.095, 0.143, 5.575], ["Cu", 3.266, 6.48, 5.802], ["Cu", 2.591, 2.151, 6.017], ["Cu", 0.351, 8.486, 6.293], ["Cu", -0.347, 4.189, 6.444], ["Cu", 1.815, 10.467, 6.832], ["Cu", 1.073, 6.182, 7.042], ["Cu", 0.41, 1.845, 7.247], ["Cu", 2.547, 8.196, 7.512], ["Cu", 1.859, 3.9, 7.634], ["Cu", -0.396, 10.17, 8.109], ["Cu", 3.256, 5.882, 8.291], ["Cu", 2.606, 1.545, 8.481], ["Cu", 0.384, 7.913, 8.724], ["Cu", -0.297, 3.619, 8.809], ["Cu", 1.756, 9.896, 9.427], ["Cu", 1.048, 5.607, 9.572], ["Cu", 0.42, 1.276, 9.734], ["Cu", 2.624, 7.65, 9.913], ["Cu", 1.945, 3.365, 9.973], ["Cu", -0.499, 9.684, 10.823], ["Cu", 3.205, 5.395, 10.908], ["Cu", 2.61, 1.081, 11.007], ["Cu", 0.49, 7.467, 11.108], ["Cu", -0.189, 3.186, 11.135], ["Cu", 1.641, 9.596, 12.298], ["Cu", 0.991, 5.31, 12.299], ["Cu", 0.421, 1.006, 12.3], ["Cu", 2.705, 7.403, 12.3], ["Cu", 2.025, 3.12, 12.3], ["Cu", -0.188, 3.185, 13.462], ["Cu", 0.491, 7.466, 13.494], ["Cu", 2.61, 1.079, 13.589], ["Cu", 3.205, 5.394, 13.692], ["Cu", -0.5, 9.682, 13.774], ["Cu", 1.945, 3.363, 14.625], ["Cu", 2.625, 7.649, 14.687], ["Cu", 0.42, 1.275, 14.865], ["Cu", 1.049, 5.605, 15.027], ["Cu", 1.755, 9.894, 15.17], ["Cu", -0.297, 3.616, 15.789], ["Cu", 0.385, 7.912, 15.878], ["Cu", 2.607, 1.543, 16.115], ["Cu", 3.257, 5.88, 16.309], ["Cu", -0.396, 10.168, 16.49], ["Cu", 1.86, 3.898, 16.965], ["Cu", 2.549, 8.195, 17.087], ["Cu", 0.411, 1.843, 17.354], ["Cu", 1.075, 6.18, 17.557], ["Cu", 1.815, 10.466, 17.767], ["Cu", -0.346, 4.188, 18.154], ["Cu", 0.352, 8.485, 18.308], ["Cu", 2.592, 2.149, 18.579], ["Cu", 3.268, 6.479, 18.798], ["Cu", 1.095, 0.141, 19.023], ["Cu", 1.835, 4.481, 19.357], ["Cu", 2.543, 8.78, 19.539], ["Cu", 0.392, 2.454, 19.81], ["Cu", 1.082, 6.777, 20.033], ["Cu", 3.289, 0.446, 20.268], ["Cu", -0.36, 4.776, 20.566], ["Cu", 0.357, 9.077, 20.769], ["Cu", 2.573, 2.756, 21.033], ["Cu", 3.274, 7.076, 21.267], ["Cu", 1.1, 0.748, 21.507], ["Cu", 1.826, 5.072, 21.784], ["Cu", 2.55, 9.376, 22.003], ["Cu", 0.376, 3.057, 22.263], ["Cu", 1.087, 7.373, 22.497], ["Cu", 3.289, 1.05, 22.741], ["Cu", -0.366, 5.37, 23.002], ["Cu", 0.363, 9.675, 23.232], ["Cu", 2.56, 3.357, 23.486], ["Cu", 3.28, 7.673, 23.731], ["Cu", 1.097, 1.351, 23.973], ["Cu", 1.823, 5.667, 24.228]], "upper_crystal": {"fills_the_heights_above_A": 24.344, "vectors_A": [[-4.3793, 0.0, 0.0], [1.4598, -10.6272, 0.0], [0.7299, 4.311, 0.2456]], "atoms_A": [["Cu", 0.365, 8.472, 18.327]]}}, "notes_on_the_results": {"doubts": ["The bicrystal in which it was searched was distorted even in its grains' middles, so thicker grains may have another form."]}, "run_times": ["r²SCAN relaxation between two leads, in our DFT code (154 atoms): 23 s on one H200.", "r²SCAN transmission in our DFT code (219 atoms): 4,686 s on one H200.", "PBEsol transmission in our DFT code (219 atoms): 3,019 s on one H200.", "LAK transmission in our DFT code (219 atoms): 6,624 s on one H200."]}